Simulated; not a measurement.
{"formula": "CaAgZn10", "space_group": "Pmmm", "property": "Bader charges", "method": {"name": "r²SCAN, with Bader's analysis of the density", "program": "our DFT code", "known_error": "In our tests on over 100 crystals, our DFT code's and VASP's mean charges of an element differed by 0.01 e in the median, and by about 0.3 e at most, in perchlorates, where our DFT code's match a calculation with all the electrons."}, "notes": ["Sites are numbered by element in the order of the structure's list, and are given only where an element's atoms differ by 0.05 e or more.", "A Bader charge is not an oxidation state: in a salt it's usually smaller, and in an alloy it also counts how the atoms share the space.", "Our own script averages the atoms' charges, and gives any maximum of the density on a bond between two like atoms of a non-metal or metalloid to those atoms.", "Electrons between the atoms, as in an electride, count as an atom's unless the density has a maximum there."], "structure": {"cell": {"a": 4.248, "b": 5.137, "c": 9.002}, "sites": [["Ca", "1a", 0, 0, 0], ["Ag", "1g", 0, 0.5, 0.5], ["Zn", "1d", 0.5, 0, 0.5], ["Zn", "1f", 0.5, 0.5, 0], ["Zn", "2q", 0, 0, 0.346], ["Zn", "2r", 0, 0.5, 0.1918], ["Zn", "4v", 0.5, 0.2443, 0.245]], "relaxed_in": "r²SCAN", "starting_structure": "a calculated one from the Alexandria database"}, "values": {"mean_charges_e": {"Ca": 1.36, "Ag": -0.04, "Zn": -0.13}, "charges_of_unlike_sites_e": {"Zn1": -0.01, "Zn2": -0.28, "Zn3": -0.06, "Zn4": -0.16, "Zn5": -0.15}, "mean_basin_volumes_Å3": {"Ca": 13.9, "Ag": 21.3, "Zn": 16.1}}, "ground_state": {"method": "r²SCAN", "program": "our DFT code", "energy_above_hull_meV_per_atom": 105, "magnetic_order": "none"}, "run_times": {"this_property": ["Our DFT code, r²SCAN single point with Bader charges (12 atoms, 448 k-points): 56 s on 4 vCPUs (Intel Xeon)."]}}